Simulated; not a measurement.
{"formula": "Rb3VTe3Se", "space_group": "R3m", "property": "band gap", "method": {"name": "HSE06, without phonons or spin–orbit coupling, but for the values that name the coupling", "program": "dft", "known_error": "We have no test on such crystals, and in our tests on other compounds of early transition metals HSE06 was usually wider than the measured gap, mostly an edge of absorption, by 0.4 to 1.0 eV."}, "notes": ["The change that spin–orbit coupling makes to the gap is from HSE06 made self-consistent with it.", "Coordinates of k are in the reciprocal axes of the conventional cell."], "values": {"band_gap_eV": 1.5, "gap_type": "direct", "valence_top_at": "zone-boundary point k = (0, 1, 0.5)", "conduction_bottom_at": "zone-boundary point k = (0, 1, 0.5)", "least_direct_gap_eV": 1.5, "band_gap_with_spin_orbit_eV": 1.39, "least_direct_gap_with_spin_orbit_eV": 1.39}, "structure": {"cell": {"a": 12.266, "c": 7.2}, "sites": [["Rb", "9b", 0.1537, 0.8463, 0], ["V", "3a", 0, 0, 0.626], ["Te", "9b", 0.1128, 0.8872, 0.515], ["Se", "3a", 0, 0, 0.9373]], "relaxed_in": "r²SCAN+rVV10", "starting_structure": "a calculated one from the Open Quantum Materials Database"}, "ground_state": {"method": "r²SCAN+rVV10", "program": "dft", "energy_above_hull_meV_per_atom": 70, "band_gap_eV": 0.92, "band_gap_with_spin_orbit_eV": 0.82, "magnetic_order": "none"}, "run_times": {"this_property": ["HSE06 single point (8 atoms, 4×4×4 k-mesh): 15 s on 16 vCPUs (Intel Xeon).", "HSE06 single point with band energies (8 atoms, 3×3×3 k-mesh, bands at 1 k-point): 19 s on 16 vCPUs (Intel Xeon).", "HSE06+SOC single point with band energies (8 atoms, 3×3×3 k-mesh, bands at 1 k-point): 2.8 min on 16 vCPUs (Intel Xeon).", "Together these used 54 vCPU-minutes."]}}